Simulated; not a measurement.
{"formula": "La2Pt3CuSi4", "space_group": "P-4m2", "property": "orbital make-up of the electronic states", "method": {"name": "r²SCAN, with Löwdin's projections of the states", "program": "our DFT code", "known_error": "In our tests on 61 crystals, our DFT code and VASP agreed within 0.05 eV on a centre and 1 point on a share nine times in ten, but another choice of orbitals often changes a share by 10 to 60% of itself, and typically moves a centre by 0.1 eV, or by 0.3 for an early metal's d and 0.7 for a metal's p."}, "notes": ["Our DFT code projects the states on free atoms' orbitals, made orthogonal by Löwdin's method, and our own script averages over energy, so counts and shares are approximate.", "A shell's centre is the mean energy of the middle 80% of its filled states, over all its element's atoms, and its marks are the means around their 10% and 90% points. Its count includes its share of the bonds, so a formally empty shell has one too.", "Energies are from the Fermi level, and states are counted down to −12 eV, or −17 for La 5d and Si 3p. A shell may have gaps between its marks, so its centre is a mean and needn't be a level. Weight in a distant band can pull a mark far out, and the centre too.", "Densities of states are of both spins, and are converged to about 5%, except beside narrow peaks and in dips. Those at the Fermi level are averaged over about 0.1 eV, so beside a steep edge they take in its tail.", "The rest of the states lies in shells that aren't named, such as most elements' outer s, or in no orbital, as between the atoms. Most metals' empty p shells aren't projected on, so their neighbours' counts and shares take in part of that weight.", "The d shell of La is wide enough to take in part of the neighbours' states, so its weight in the filled states and at the Fermi level can be too high.", "The f shell of La is empty in the free atom, so its count is mixed in from other states, and its weight in the filled states and at the Fermi level depends much on the projection.", "These states are calculated without spin–orbit coupling, which would split Pt 5d."], "values": {"filled_shells": {"La 5d": {"electrons_per_atom": 2.3, "centre_eV": -2.86, "lower_mark_eV": -8.1, "upper_mark_eV": -0.4}, "La 4f": {"electrons_per_atom": 0.2, "centre_eV": -2.18, "lower_mark_eV": -5.9, "upper_mark_eV": -0.2}, "Pt 5d": {"electrons_per_atom": 8.9, "centre_eV": -4.29, "lower_mark_eV": -6.3, "upper_mark_eV": -2.1}, "Cu 3d": {"electrons_per_atom": 9.7, "centre_eV": -3.29, "lower_mark_eV": -4.2, "upper_mark_eV": -2.3}, "Si 3p": {"electrons_per_atom": 2.9, "centre_eV": -3.68, "lower_mark_eV": -7.4, "upper_mark_eV": -0.6}}, "states_at_the_fermi_level_per_eV_per_atom": 0.4, "mean_states_per_eV_per_atom_in_ranges_from_the_fermi_level": {"−1.5 to 0 eV": 0.55, "−0.3 to 0 eV": 0.45, "0 to 0.3 eV": 0.38, "0 to 1.5 eV": 0.29}, "shares_at_the_fermi_level_percent": {"Si 3p": 34, "La 5d": 30, "Pt 5d": 16, "La 4f": 5, "Cu 3d": 3, "the rest": 13}, "states_at_the_fermi_level_per_eV_per_atom_of_its_element": {"La 5d": 0.59, "La 4f": 0.092, "Pt 5d": 0.21, "Cu 3d": 0.13, "Si 3p": 0.33}}, "structure": {"cell": {"a": 4.272, "c": 9.897}, "sites": [["La", "2g", 0, 0.5, 0.2507], ["Pt", "1a", 0, 0, 0], ["Pt", "2g", 0, 0.5, 0.6199], ["Cu", "1b", 0.5, 0.5, 0], ["Si", "1c", 0.5, 0.5, 0.5], ["Si", "1d", 0, 0, 0.5], ["Si", "2g", 0, 0.5, 0.8714]], "relaxed_in": "r²SCAN", "starting_structure": "a calculated one from the Alexandria database"}, "ground_state": {"method": "r²SCAN", "program": "our DFT code", "energy_above_hull_meV_per_atom": 0, "magnetic_order": "none"}, "notes_on_the_results": {"notes": ["Within 1.5 eV of the Fermi level the density of states, per eV and atom and averaged over about 0.1 eV, is highest (0.71) at −1.20 eV. It stays above half of that from −2.28 to +0.28 eV, which reaches beyond those 1.5 eV. Within 1.5 eV of the Fermi level it is lowest (0.22) at +1.35 eV."]}, "run_times": {"this_property": ["Our DFT code, r²SCAN single point with density of states (10 atoms, 256 k-points, 1,575-point k-mesh for the density of states): 32 s on 16 vCPUs (AMD EPYC)."]}}